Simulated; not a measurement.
{"formula": "Sc4Mn2In3C3", "space_group": "C2/c", "property": "magnetic ground state among collinear orders", "method": {"name": "r²SCAN", "program": "dft", "known_error": "On metals of V to Ni other than oxides and halides in our tests, it told rightly whether a magnet has a net moment or is an antiferromagnet in 82 of 96, made strong magnets' net moments 14% too large on average, and gave moments to 13 of 22 that have no magnetic order. Its competing phases and elements may have used any of our builds. Put on one zero, their energies agreed within 0.13 meV per atom in nine of ten, but about one magnetic run in fifty ended in another state."}, "notes": ["The moments are spins alone, and a site's is that within a sphere whose radius is about 0.4 of its atom's shortest bond.", "A label such as Sc1 counts that element's sites, in the structure's order.", "Plain r²SCAN's moments in the antiferromagnetic metals that we tested were about right where the measured ones are large, but 1 to 2 μB too high where those are about 2 μB or less. Plain r²SCAN also gives moments, small or large, to many metals that have no magnetic order."], "caution": "Some of these results are doubtful; see the notes after them.", "structure": {"cell": {"a": 9.721, "b": 5.614, "c": 14.917, "beta": 102.53}, "sites": [["Sc", "8f", 0.1118, 0.0798, 0.0837], ["Sc", "8f", 0.2201, 0.084, 0.4164], ["Mn", "8f", 0.0615, 0.4151, 0.9301], ["In", "4e", 0, 0.8885, 0.25], ["In", "8f", 0.153, 0.4293, 0.2491], ["C", "4c", 0.25, 0.25, 0], ["C", "8f", 0.08, 0.2599, 0.5]], "relaxed_in": "r²SCAN", "starting_structure": "a calculated one from the Open Quantum Materials Database"}, "values": {"magnetic_order": "antiferromagnetic", "kind_of_order_is_decided_in_this_method": true, "net_moment_μB_per_formula_unit": 0.0, "site_moments_μB": {"Sc1": [0.04, -0.04], "Sc2": [0.04, -0.04], "Mn": [2.99, -2.99], "In1": [0.1, -0.1], "In2": [0.1, -0.1]}, "list_of_orders": [{"order": "the ground state's order (spins opposed in all of the Mn–Mn pairs at 2.88 Å, all at 4.38 Å and none at 5.14 Å)", "energy_meV_per_magnetic_atom": -178}, {"order": "spins opposed in all of the Mn–Mn pairs at 2.88 Å, half at 4.38 Å and none at 5.14 Å", "energy_meV_per_magnetic_atom": -132}, {"order": "spins opposed in all of the Mn–Mn pairs at 2.88 Å, none at 4.38 Å and none at 5.14 Å", "energy_meV_per_magnetic_atom": -106}, {"order": "spins opposed in none of the Mn–Mn pairs at 2.88 Å, all at 4.38 Å and none at 5.14 Å", "energy_meV_per_magnetic_atom": -63}, {"order": "parallel spins", "energy_meV_per_magnetic_atom": 0}]}, "ground_state": {"method": "r²SCAN", "program": "dft", "energy_above_hull_meV_per_atom": 14}, "notes_on_the_results": {"notes": ["By their coarse meshes of k-points, the list's energies can be several meV off.", "Spins are opposed in all of the Mn–Mn pairs at 2.79 Å. The spins form (001) layers 2.0 to 5.2 Å apart, two up and two down.", "This is the lowest state found from 11 collinear starts. The list's distances and energies, per Mn, are from rougher runs with fewer k-points, on the structure relaxed from parallel spins. With the two compared states relaxed and with the full k-points, this state lies 203 meV per Mn below parallel spins. The list leaves out further states, from −48 up."]}}